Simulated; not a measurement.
{"formula": "CaIrIn4", "space_group": "Pmma", "property": "optical response and colour of a metal", "method": {"name": "r²SCAN", "program": "dft", "known_error": "In our tests on 21 metals, its reflectance near 633 nm missed the measured one by 4 percentage points in the median, but by 19 to 28 in copper, TiN and AuAl₂, and in an earlier test by 38 in VN."}, "notes": ["The spectrum is that of independent particles, without local fields or spin–orbit coupling. The free electrons' damping isn't calculated, but taken as 0.1 eV. The transitions between bands are smeared by 0.1 eV, and their lifetimes, which would smooth peaks and dips, are left out.", "A reflectance is a flat surface's at normal incidence, and the colour is that of its mirror reflection in daylight. They and ε are means over polarisations. The film is free-standing and has that mean ε, and the sunlight is AM1.5G. The sphere is far smaller than the wavelength, and a value for a range is a mean over photon energy.", "The lowest plasmon is taken as the first energy at which ε₁ rises through zero with an ε₂ under 2, or under 5 if that zero is sharp. The strongest peak of energy loss can lie far higher. Over 8 eV ε₁ often grazes zero, so the plasmon can be many eV wide, and another zero could have counted. Its energy hasn't been tested against measurement."], "structure": {"cell": {"a": 8.701, "b": 4.266, "c": 7.492}, "sites": [["Ca", "2e", 0.25, 0, 0.4016], ["Ir", "2e", 0.25, 0, 0.8058], ["In", "2a", 0, 0, 0], ["In", "2f", 0.25, 0.5, 0.0669], ["In", "4j", 0.0652, 0.5, 0.6855]], "relaxed_in": "r²SCAN", "starting_structure": "a calculated one from the Materials Project"}, "values": {"unscreened_plasma_energy_of_free_electrons_eV": 3.53, "least_unscreened_plasma_energy_over_polarisations_eV": 3.0, "polarisation_of_plasmon_and_onset": "along b", "lowest_plasmon_eV": 12.6, "interband_onset_eV": null, "reflectance_percent": {"450 nm": 61, "550 nm": 62, "633 nm": 61, "650 nm": 61}, "permittivity_at_633_nm": {"ε1": 2.6, "ε2": 35}, "interband_ε2": {"0.5 eV": 27, "0.75 eV": 15, "1 eV": 15, "1.25 eV": 20, "1.5 eV": 30, "2 eV": 34, "3 eV": 14, "5 eV": 7.1}, "colour_CIELAB": {"L*": 83, "a*": -2, "b*": 0, "C*": 2}, "sunlight_absorbed_by_an_opaque_piece_percent": 43, "daylight_through_a_10_nm_film_percent": 13, "width_of_hyperbolic_range_eV": 0.0, "absorption_of_a_small_sphere_in_water_um2_per_um3": {"400 to 700 nm": 12, "700 to 1350 nm": 3.0}, "mean_interband_ε2_from_800_to_2500_nm": 20}, "ground_state": {"method": "r²SCAN", "program": "dft", "energy_above_hull_meV_per_atom": 0, "magnetic_order": "none"}, "notes_on_the_results": {"notes": ["The free electrons' plasma energy is 3.53 eV (3.0 along a, 4.3 along b and 3.2 along c). The plasmon is given for light polarised along b, where the crystal conducts best. That polarisation's ε₁ first rises through zero at 0.82 eV, but with an ε₂ of 11 that is too damped to count as a plasmon. The lowest zero that is sharp, or has little loss, is the plasmon at 12.60 eV.", "Up to 8 eV, the mean ε₂ of the transitions between bands has a local peak of 40 at 1.8 eV. For light polarised along b, the ε₂ of the transitions between bands is already over 1 at 0.3 eV, the lowest energy that is looked at, so no onset is given. A clear window, in which it stays under 1 just above the plasmon, is looked for only where the plasmon lies under 5 eV.", "At 633 nm, by axis, ε is 2.6 + 41i along a, 6.6 + 27i along b and −1.3 + 36i along c. Depending on the polarisation, it reflects 64% along a, 56% along b and 63% along c, a contrast of 8 points.", "The absorption of a small sphere of it in water has no strong, clear peak between 0.5 and 5 eV, but rises to 76 μm² per μm³ by 5 eV. The sphere's plasmon needs ε₁ near −3.5 and a small ε₂.", "From 1.92 eV to 2.41 eV, ε₁ is negative for one polarisation and positive for another, and that is the widest of several such stretches. But to count as hyperbolic it has to be larger in size than ε₂ in both, and no such range is 0.05 eV wide. Within that stretch it comes nearest at 2.19 eV, where ε is −6.7 + 39i along a, 4.2 + 25i along b and −2.3 + 31i along c."]}, "run_times": {"this_property": ["r²SCAN single point with independent-particle optics (12 atoms, 224 k-points, 98 empty bands): 40 min on 4 vCPUs (AMD EPYC)."]}}